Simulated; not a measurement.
{"formula": "CsKAuSb", "space_group": "P2_1/m", "property": "refractive index and optical absorption", "method": {"name": "r²SCAN+rVV10 by independent particles, moved to HSE06's gap, without excitons, local fields, phonons or spin–orbit coupling", "program": "dft", "known_error": "In our tests on 54 crystals with direct gaps over 1.2 eV, it missed the refractive index measured below the gap by 3% on average, while Abbe numbers were about a quarter too high, and absorption near the edge was often only half the measured."}, "notes": ["If p, d or f levels of Au and Sb form a band edge, spin–orbit coupling mixes them, which can brighten a weak or forbidden transition, though not one that parity forbids, and can shrink the spread between polarisations.", "The onsets share the error of HSE06's gap. In our tests on 150 semiconductors to which it gave 1 to 4 eV, HSE06 missed the measured gap by 0.3 eV on average, and was up to about 1 eV too narrow in ionic ones.", "Coordinates of k are in the reciprocal axes of the conventional cell.", "The remaining notes are on the crystal's structure and ground state.", "Without spin–orbit coupling, a narrow gap in r²SCAN+rVV10 of a compound of Sb, Te, Hg or Tl can be too wide as well as too narrow."], "caution": "Some of these results are doubtful; see the notes after them.", "structure": {"cell": {"a": 6.27, "b": 6.728, "c": 7.402, "beta": 110.18}, "sites": [["Cs", "2e", 0.4491, 0.25, 0.8521], ["K", "2e", 0.805, 0.25, 0.5414], ["Au", "2a", 0, 0, 0], ["Sb", "2e", 0.2009, 0.25, 0.285]], "relaxed_in": "r²SCAN+rVV10", "starting_structure": "a calculated one from the Open Quantum Materials Database"}, "values": {"refractive_index_at_long_wavelengths": 2.7, "electronic_permittivity": 7.27, "refractive_index_at_589_nm": 3.4, "refractive_index_at_589_nm_by_polarisation": {"at 17° from a": 2.71, "at 38° from c": 3.63, "along b": 3.77}, "birefringence_at_long_wavelengths": 0.492, "birefringence_at_589_nm": 1.055, "abbe_number": null, "onset_of_direct_absorption_at_1_per_μm_eV": 1.91, "onset_above_band_gap_eV": 0.73, "onset_of_direct_absorption_at_10_per_μm_eV": 2.42, "direct_absorption_at_589_nm_per_μm": 3.1, "efficiency_of_an_ideal_solar_cell_0.5_μm_thick_by_direct_absorption_percent": 19.8}, "ground_state": {"method": "r²SCAN+rVV10", "program": "dft", "energy_above_hull_meV_per_atom": 0, "magnetic_order": "none"}, "notes_on_the_results": {"notes": ["Every transition is moved up by 0.29 eV, which makes the least direct gap 1.30 eV, as in HSE06. The band gap in HSE06 is 1.18 eV, and without phonons nothing is absorbed between the two.", "The transition across r²SCAN+rVV10's least direct gap, at the zone-boundary point k = (0, 0, 0.5), is weak: its Kane energy 2|p|²/m is 0.19 eV, as a mean over polarisations. The first transition at that point whose mean Kane energy is 1 eV or more lies 1.34 eV higher.", "Direct absorption that is under 1 per μm, but can still matter in a thick piece, begins at the least direct gap of 1.30 eV.", "Some polarisation reaches 1 per μm at 1.35 eV, and at 2.10 eV all of them do, a spread of 0.75 eV. The first polarisation lies at 13° from a and the last at 46° from a, 60° apart. In between, the strongest absorption falls back to 1.5 per μm, at 1.76 eV.", "Up to 8 eV, the mean ε₂, smoothed by 0.1 eV, has a peak of 15 at 3.0 eV.", "Light of 589 nm lies above the direct gap, so the index there is the real part of a complex one, which we haven't tested and which can change fast with the wavelength. The mean index rises by 0.7499 from 656 to 486 nm, for an Abbe number of 3.2, which doesn't count, since the crystal absorbs at or near those wavelengths.", "Sunlight (AM1.5G) offers 41.1 mA/cm² above the band gap of 1.18 eV, of which a film 500 nm thick on a mirror, with no reflection at its front, absorbs 24.7 by direct transitions. With only the radiative loss of a perfect absorber with that gap, a film's efficiency would be 19.8%.", "Spin–orbit coupling, which is left out, narrows the least direct gap by 0.07 eV, and may move the onsets by as much."]}, "run_times": {"this_property": ["HSE06 single point with band energies (8 atoms, 48 k-points, bands at 1 k-point): 20 s on 16 vCPUs (Intel Xeon).", "r²SCAN+rVV10 single point with independent-particle optics (8 atoms, 120 k-points, 60-point k-mesh for the optics, 102 bands, k·p interpolation between the k-points): 74 s on 4 vCPUs (Intel Xeon).", "r²SCAN+rVV10 single point with independent-particle optics (8 atoms, 120 k-points, 1 k-point for the optics, 15 empty bands): 48 s on 4 vCPUs (Intel Xeon).", "Together these used 13 vCPU-minutes."]}}